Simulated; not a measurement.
{"property": "XPS core-level shifts at a defect", "host": "wurtzite GaN", "formula": "GaN", "space_group": "P6_3mc", "defect": "Y on a site of Ga", "symbol": "Y_Ga(0)", "charge": 0, "series": ["Core-level shifts of the host's atoms around a guest on a site of Ga in wurtzite GaN"], "method": "Every value is calculated by DFT, and not measured, in the plane-wave PAW program VASP 6.6.1. The cell has 156 sites, on a lattice from r²SCAN in our DFT code, with one mean-value k-point, a cutoff of 410 eV, a finer grid for the density than usual and the PAW files Ga_d_GW, N and Y_sv. The start is the lowest state of this charge in an earlier search of many sites, shapes and spins, in r²SCAN and HSE06. Its relaxation is in the meta-GGA r²SCAN, as a closed shell. That state's bonds, charges and core levels are used to choose at most three atoms, within 5.5 Å of the defect. On that structure, r²SCAN, the screened hybrid HSE06 and the GGA PBEsol give each one's binding energy as the difference of two total energies (ΔSCF), without and with a whole core hole. Its electron leaves the cell, the valence electrons relax, and the atoms and the other core electrons are held. The hole has no spin, and there is no spin–orbit coupling. Such an energy holds a constant of the PAW file, so only its shift is given, from a reference in the same supercell. Our own code aligns each cell with the perfect one by its far atoms' core levels, and takes out the potential of a charged defect's images, as Kumagai and Oba's point charges (Phys. Rev. B 89, 195205) in the crystal's calculated static permittivity. Bader charges are from critic2, with the smooth valence density summed in the whole density's basins, so they can differ from all-electron ones. The warm-ups start from neutral atoms' density, which in a charged cell draws a harmless warning from VASP's mixer (BRMIX).", "definitions": "A positive shift is to a higher binding energy. It's that between two peaks of one sample, with one Fermi level, in the limit of few defects. A defect that moves the Fermi level also moves all the peaks together, which isn't counted. A charged defect's own potential is counted, with no screening by free carriers or by a nearby defect of the other sign. The initial-state part is from the Kohn–Sham core level in the ground state, and the screening part is the rest, which is negative where the electrons screen the hole better than at the reference. The final state is the one that an SCF with a closed shell reached, and there are no satellites, widths or intensities. Few atoms lie beside a dilute defect, so a shift doesn't show that its peak could be seen. A small v is a vacancy.", "lab_check": "This method missed its lab check, whose mark was a mean miss of 25%. On 36 shifts of a host's atom with one or two known bonds changed, r²SCAN's mean miss was 0.63 eV, or 56% of the measured shifts' mean size (59% in HSE06 and 52% in PBEsol). Of the 34 that were measured at 0.3 eV or more, it gave 33 the right sign and 1 almost no shift, but it gave the smaller shift of Si–H in silicon the wrong sign. All are lines of O, C, Si, Ge or As, so no metal's line was checked, and none was measured at a lone defect in a bulk crystal. They are of the same bond at a surface, at an interface or in a film, where its strain, screening and charge differ. Our shift was too large in 13 of the 14 where our defect was charged (mostly O–H), and too small in 15 of the 22 where it was neutral. On 6 shifts between two forms of a guest, mostly in heavily doped or implanted samples, r²SCAN's mean miss was 2.55 eV (89%), with every sign right. Most of that miss is from two shifts in SiO₂ between forms of opposite charge, which it made about 2.5 times too large.", "known_error": "In our tests in r²SCAN, a cell about twice as large moved 35 shifts at 16 charged defects by a mean 0.02 eV (1.5% of their mean size) and at most 0.08, and 12 shifts at 6 neutral ones by a mean 0.04 eV (6%) and at most 0.15, at a deep defect in silicon. A cutoff of 600 eV with harder PAW files for the light elements moved 20 shifts by a mean 0.01 eV (0.7%). Like atoms' core levels in the perfect cells differ by up to 0.04 eV, and mostly by under 0.01, so a shift of under 0.1 eV means little. Searching 61 defects again, with three times the random moves, found a lower state at 7 of their 183 stable charges (4%).", "notes": ["Y's own line isn't given, as this defect is the reference for Y's other forms in this crystal."], "lines": [{"line": "N 1s", "atom": "N3", "which": "the N whose bonds the defect changes most, or one of several such, which is on or near a site of its own, 2.2 Å from the nearest part of the defect", "neighbours_in_r²SCAN": "3 Ga at 1.91 to 1.92 Å and 1 Y at 2.18 Å", "Bader_charge_in_r²SCAN_e": -1.69, "against": "the line of N in the perfect crystal", "shift_eV": {"r²SCAN": -0.58, "HSE06": -0.57, "PBEsol": -0.56}, "agreement_between_methods": "The three methods agree on the sign. They span 0.02 eV, or 4% of their mean size.", "parts_in_r²SCAN_eV": {"initial_state": -0.66, "screening": 0.08}, "alignment_and_images_included_in_r²SCAN_eV": 0.02, "reference_sites_in_r²SCAN": [{"neighbours": "4 Ga at 1.95 Å", "Bader_charge_e": -1.61}]}, {"line": "N 1s", "atom": "N6", "which": "of the N at and around the defect, the one with the largest positive initial-state shift, which is on or near a site of its own, 3.1 Å from the nearest part of the defect", "neighbours_in_r²SCAN": "4 Ga at 1.98 to 1.99 Å and 1 Y at 3.09 Å", "Bader_charge_in_r²SCAN_e": -1.63, "against": "the line of N in the perfect crystal", "shift_eV": {"r²SCAN": 0.14, "HSE06": 0.16, "PBEsol": 0.13}, "agreement_between_methods": "The three methods agree on the sign. They span 0.03 eV, or 21% of their mean size.", "parts_in_r²SCAN_eV": {"initial_state": 0.24, "screening": -0.1}, "alignment_and_images_included_in_r²SCAN_eV": 0.02, "reference_sites_in_r²SCAN": [{"neighbours": "4 Ga at 1.95 Å", "Bader_charge_e": -1.61}]}], "structure_in_r²SCAN": {"shape": "One Y lies on a 4-fold site of Ga, with 5 N at 2.18 to 3.09 Å.", "largest_force_eV_per_Å": 0.02, "triplet_above_the_closed_shell_at_this_structure_and_k_point_eV": 3.17, "nearest_and_most_shifted_atoms": {"columns": "atom, x, y and z (Å from the defect's middle), Bader charge (e), and initial-state shift (eV; Ga 2p and N 1s) from its own site in the perfect crystal, or for one of the defect's own atoms from its reference", "rows": ["Y1 0.000 0.000 0.000 +1.99 –", "N2 -0.001 2.080 -0.646 -1.69 -0.65", "N3 -1.804 -1.032 -0.649 -1.69 -0.66", "N4 1.803 -1.036 -0.649 -1.69 -0.66", "N5 -0.003 0.002 2.198 -1.69 -0.56", "N6 0.001 0.004 -3.092 -1.63 +0.24", "Ga7 -1.650 -0.946 -2.564 +1.61 +0.00", "Ga8 1.650 -0.948 -2.564 +1.61 +0.00", "Ga9 0.000 1.907 -2.561 +1.61 +0.00", "Ga10 1.639 -2.806 0.061 +1.61 -0.02", "Ga11 -1.645 -2.803 0.060 +1.61 -0.02", "Ga12 1.615 2.824 0.066 +1.61 -0.02", "Ga13 3.255 -0.013 0.063 +1.61 -0.02", "Ga14 -1.615 2.828 0.063 +1.61 -0.01", "Ga15 -3.259 -0.013 0.060 +1.61 -0.01", "Ga16 1.608 -0.925 2.703 +1.61 +0.00", "N17 -0.004 -3.662 -0.572 -1.62 +0.09", "N18 -3.182 1.840 -0.570 -1.62 +0.09", "Ga19 0.004 0.006 -5.082 +1.61 +0.13"]}, "primitive_cell_Å": ["3.1839 0.0000 0.0000", "-1.5920 2.7574 0.0000", "0.0000 0.0000 5.1846"], "supercell_matrix": [[3, -1, 1], [-2, -3, 2], [1, -2, -2]], "nearest_image_Å": 12.6}, "run_times": ["r²SCAN relaxation in VASP, with core levels and a triplet's single point (156 atoms): 1,141 s on 16 vCPUs (AMD EPYC).", "r²SCAN relaxation of the perfect cell in VASP, with core levels (156 atoms): 701 s on 16 vCPUs (AMD EPYC).", "r²SCAN single point in VASP, and its Bader charges in critic2, 2 runs (156 atoms): 605 to 728 s each on 16 vCPUs (AMD EPYC, Intel Xeon).", "r²SCAN single points without a core hole and with each, in VASP, from a semilocal warm-up, 2 runs (156 atoms): 970 to 1,461 s each on 16 vCPUs (AMD EPYC).", "HSE06 single point without a core hole, in VASP, from a semilocal warm-up, 2 runs (156 atoms): 2,550 to 3,015 s each on 16 vCPUs (AMD EPYC).", "HSE06 single point with a core hole, in VASP, from a semilocal warm-up, 3 runs (156 atoms): 1,786 to 2,572 s each on 16 vCPUs (AMD EPYC, Intel Xeon).", "PBEsol single points without a core hole and with each, in VASP, from a semilocal warm-up, 2 runs (156 atoms): 486 to 947 s each on 16 vCPUs (AMD EPYC).", "PBEsol single point without a core hole, in VASP, from a semilocal warm-up (156 atoms): 181 s on 16 vCPUs (Intel Xeon)."]}